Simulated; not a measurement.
{"formula": "TlNpH2Br8", "space_group": "P-1", "property": "magnetic ground state among collinear orders", "method": {"name": "r²SCAN+rVV10", "program": "dft", "known_error": "On compounds of Ce, Yb and the actinides in our tests, it told rightly whether a magnet has a net moment or is an antiferromagnet in 29 of 41, and gave moments to 30 of 43 that have no magnetic order."}, "notes": ["The moments are spins alone, and a site's is that within a sphere whose radius is about 0.4 of its atom's shortest bond.", "A label such as Br1 counts that element's sites, in the structure's order.", "The values with spin–orbit coupling rest on a further run, with no atom moved and the spins started along c. All the others leave it out. A small change in an actinide's spin doesn't show that the coupling matters little.", "A partly filled 5f shell has several states in r²SCAN, and a calculation can end in one that is up to 0.1 eV per atom above the lowest, with another gap and another ranking of the magnetic orders.", "The moments on neptunium are the spins alone, without the orbital moment, which opposes the spin and is usually as large or larger. The real moments on neptunium, and their order, may be quite different, or they may vanish.", "r²SCAN puts the filled 5f levels of neptunium too high and the empty ones too low, so the real gap may be much wider than r²SCAN's, as it was by 1.5 to 2 eV in our tests of three dioxides.", "With spin–orbit coupling a gap in r²SCAN+rVV10 is usually too narrow, so it needn't be nearer the real one than the gap without."], "caution": "Some of these results are doubtful; see the notes after them.", "values": {"magnetic_order": "antiferromagnetic", "kind_of_order_is_decided_in_this_method": true, "net_moment_μB_per_formula_unit": 0.0, "site_moments_μB": {"Np": [2.39, -2.39], "Br1": [0.07, -0.07], "Br2": [0.08, -0.08], "Br3": [0.06, -0.06]}, "with_spin_orbit": {"sizes_of_spin_moments_μB": {"Np": 2.21}}, "without_it_on_the_same_k_points": {"sizes_of_spin_moments_μB": {"Np": 2.39}}, "list_of_orders": [{"order": "the ground state's order (spins opposed in all of the Np–Np pairs at 6.67 Å, none at 7.20 Å and all at 9.08 Å)", "energy_meV_per_magnetic_atom": -1.8}, {"order": "spins opposed in all of the Np–Np pairs at 6.67 Å, all at 7.20 Å and all at 9.08 Å", "energy_meV_per_magnetic_atom": -1.5}, {"order": "spins opposed in none of the Np–Np pairs at 6.67 Å, all at 7.20 Å and all at 9.08 Å", "energy_meV_per_magnetic_atom": -1.1}, {"order": "spins opposed in none of the Np–Np pairs at 6.67 Å, none at 7.20 Å and all at 9.08 Å", "energy_meV_per_magnetic_atom": -1.0}, {"order": "parallel spins", "energy_meV_per_magnetic_atom": 0}]}, "structure": {"cell": {"a": 6.671, "b": 7.2, "c": 9.08, "alpha": 106.38, "beta": 86.58, "gamma": 115.2}, "sites": [["Tl", "1a", 0, 0, 0], ["Np", "1b", 0, 0, 0.5], ["H", "2i", 0.4523, 0.5558, 0.7783], ["Br", "2i", 0.0985, 0.7769, 0.2382], ["Br", "2i", 0.0244, 0.74, 0.6527], ["Br", "2i", 0.433, 0.2583, 0.5706], ["Br", "2i", 0.4513, 0.7138, 0.9184]], "relaxed_in": "r²SCAN+rVV10", "starting_structure": "a calculated one from the Alexandria database"}, "ground_state": {"method": "r²SCAN+rVV10", "program": "dft", "energy_above_hull_meV_per_atom": 45}, "notes_on_the_results": {"notes": ["By their coarse meshes of k-points, the list's energies can be several meV off.", "The crystal's relaxation moved far from the starting structure.", "Spins are opposed in all of the Np–Np pairs at 6.67 Å and in none at 7.20 Å. The spins form alternating (1 0 −1) layers, 5.1 Å apart. With its spins parallel, the net moment is 2.00 μB per formula unit, which counts the spin outside the spheres too.", "This is the lowest state found from 13 collinear starts. The list's distances and energies, per Np, are from rougher runs with fewer k-points, on the structure relaxed from parallel spins. With the full k-points, and relaxed only where that promised a gain, this state lies 1.4 meV per Np below parallel spins. Relaxing this order promised next to no gain, so its structure is the one to which the parallel start relaxed. The list leaves out further states, from −0.8 up."]}}